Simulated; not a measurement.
{"film": "Cu", "face": "Cu(111)", "precursor": "[Cu(iPr-amd)]2", "co_reactants": ["N2O"], "abbreviations": {"HiPr-amd": "N,N'-diisopropylacetamidine, C8H18N2", "iPr-amd": "N,N'-diisopropylacetamidinate, C8H17N2"}, "about": "A calculated cycle of thermal atomic layer deposition (ALD), in growth on one face of the film itself, so it says nothing of nucleation on another material. Its values are calculated, and use a measurement only where they say so. The precursor and the process may never have been tried, and volatility wasn't calculated. * marks an adsorbed species, (g) a gas and (s) a solid. Formulas show which atoms are joined, and no multiple bonds.", "caveat": "In rev-vdW-DF2's tests of this slab with Cl, CO and an adatom, a finer k-mesh than the energies' moved an energy of adsorption by up to 0.02 eV (1.4%), a wider cell (where the site was the same) by 0.03 eV (2.2%), and more held layers by 0.04 eV (3.0%), where the percentages are of those energies' mean size.", "series": ["Thermal ALD on Cu(111) with N2O, in which the metal's precursor changes", "Thermal ALD on Cu(111) from [Cu(iPr-amd)]2, in which the co-reactant changes", "Thermal ALD from [Cu(iPr-amd)]2 and N2O, in which the film or its face changes"], "conditions": "[Cu(iPr-amd)]2 at 10 Pa for 2 s, then N2O at 100 Pa for 10 s, each followed by 5 s in vacuum. Single Cu(iPr-amd) units are in equilibrium with larger molecules, which are taken to land as such units with no barrier.", "method": {"slab": "The slab was cut from the crystal at rev-vdW-DF2's lattice (a = 3.608 Å), and is 6.2 Å thick, with its lowest 50% of atoms held.", "dft": "Plane-wave PAW DFT in our DFT code. Each adsorbed fragment and each step was calculated alone on a slab about 11 to 14 Å wide. Learned potentials proposed poses and paths, and rev-vdW-DF2 gave the structures and the adsorbates' harmonic vibrations. r²SCAN+rVV10, optB88-vdW and RPBE are single points on those. optB88-vdW is close kin to rev-vdW-DF2, so their agreement shows little. RPBE has no dispersion, and can leave a molecule unbound on those structures, which acts as a false barrier to its landing, so its kinetics means little for bulky precursors.", "network": "The steps were listed by rule: the loss of each ligand, the scissions of small fragments, chosen transfers of H and of ligands, and the ways to volatile products. A step outside that list may be faster. A metal complex or silane that any of our cycles doses is taken only in the pose in which it lands, even where a step makes it on the face. Some have a form that is lower by 0.2 to about 2 eV, so such a step can be far too slow. A larger ligand breaks down only by the one or two routes that a rough search with the learned potential PET-MAD found easiest, and takes H in one order. That choice matters: for one Ru precursor, adding other cycles' carbon fragments cut the growth 7 to 600 times, and the precursor's own deposition thousands of times.", "rates": "Harmonic transition-state theory, on the adsorbates' own modes less a saddle's lowest, with those under 50 cm⁻¹ raised to that, and ideal gases with their full entropy. There's no tunnelling, and equivalent paths count once. Diffusion and a molecule's landing in its adsorbed state are assumed to have no barrier. An atom joins or leaves a solid, with no barrier, as a bare adatom. On a flat face a lone one usually lies well above the solid, so the last ligand may leave more easily at a real step or island. A metal atom can also do so with one of the face's O, as at a kink, and in a further run with one halogen. Either can give etching, which may or may not be real. Where DFT's layers of a compound film's own elements, or of Al or Zn, gather into islands, atoms also pass straight between those and the solids, which can speed etching as well as growth, though a step's values are a lone adatom's. Other atoms first have to leave theirs.", "simulation": "Our own mean-field rate equations, with 15 sites a nm² and nothing fitted to measurements, ran from the clean face for up to 100 cycles. Residues can go on building up for thousands, so even a growth that isn't marked as still changing may later fall, or stop. By-products never return, one with a metal, Si or B but no C or H leaves no faster than its vapour pressure in that functional allows (where it isn't also a reactant, and the calculated solids and 100 Pa of O2 can make it up; RPBE's is often many powers of ten above the others', and can give false etching), and the face keeps its structure. In a cycle, residues stay on top and block the face, and a solid that their chemical potentials favour is only noted. The precursor was also run by itself, on the steps that all its cycles on this face share, and once more with its metal's carbides, nitrides, oxides and phosphides free to grow and one atomic layer of the film within reach. Any carbon of its own can also become graphite, with no barrier, in a third such run, and in no other. In those three its own O, and its N except on a nitride, are crowded as its other fragments are. No other solid has a surface of its own, so the model can miss the growth of an oxide that ends a real window. The cycles ended sooner only where they repeated exactly, or were very slow to integrate. Any others are marked as still changing if their deposit varied by over 5% plus 0.005 atoms a nm² in the last 30, unless they swing. A swing's mean can depend on the time steps. Bare foreign adatoms that are under 1e-20 a site name no solid, unless the face also holds islands of them, or bare carbon chains.", "crowding": "A fragment's binding weakens as in DFT's layers of it, or of one with the same two or more atoms other than H, and steeply beyond the densest, which a small cell can make too sharp for a large ligand. Any other, and NH3, is raised by the layer's spreading pressure times its van der Waals footprint, and if it's volatile by at most its binding. Any attraction in DFT's layers is left out, unless single atoms gather into islands. A gas with a calculated vapour pressure counts as volatile above 1e-4 Pa, a sharp switch that can itself start or stop the growth. Only this cycle's own layers lend their curves, so another cycle on this face may crowd the same fragment differently. A molecule that may lie on top of the layer takes almost no room, so one that evaporates slowly can pile up past a layer. A metal complex's saddle is raised as its reactants are, and any other by the mean of its two sides. There are no hydrogen bonds between unlike species, so NH3 and H2O are hindered too much. In 5678 of our rev-vdW-DF2 calculations of a fragment or a saddle in a layer of another, made after this rule was chosen, the mean rise was 0.52 eV, and 0.80 eV by this rule, whose mean error was 0.50 eV (77% of the rises' mean size). 40% of those layers were of O, CO, Cl or F, and 75% on pure metals. A full layer can jam, since a step's products need their whole size in it, which can give a false lack of growth. Growth can be very sensitive to those sizes: making one residue 7% smaller cut one cycle's a hundredfold, and giving fragments that differ only in H their own sizes, in place of one, moved some onsets by over 200 K, in several functionals alike. The model also assumes that H crowds only H, that bare metal atoms crowd only each other, that a co-reactant's own O, N, halogen, Si, B, Al or Zn species crowd only each other (but for O beside a halide or oxide precursor), and that all the rest crowd each other. In DFT's layers those groups do crowd each other. The assumption stands in for a real layer's defects and for reactions on top of it, so the groups' amounts can add up to more than a real face holds. One further run has a single group. Where a layer was calculated in two cells, and its lone fragment binds more strongly in the wider one than in the narrower, that gain is left out, as is any smaller repulsion."}, "checks_against_measurements": ["This model missed our pass mark against published processes (70% of each outcome right, and temperatures within 50 K, better than guessing their median and 75% in order). So did an earlier version, whose cases guided its changes. It ran at its own doses, on flat faces, and is fitted to no case, but wasn't built blind to any. Growth counted, self-limited or not, at any temperature that the paper tried, unless one foreign solid stayed favoured. The figures are rev-vdW-DF2's. Its new cases are too few for a pass. Of 6 processes that grew the metal, it grew it in 3, but all of those are just old cases with one more dose. In 6 that grew an oxide or a nitride, it grew no metal, but nothing else either. For 7 precursors, its temperatures of decomposition were a mean 219 K from the published ones (42% of the absolute temperature; +162 K with its sign), or 120 K (23%; +40 K) if their carbon can become graphite, against 85 K for guessing their median. Many of the published ones are only upper bounds, and one is disputed. On the old cases, which are no test of the changes, it grew the metal in 19 of the 24 that did (RPBE in 4, and rev-vdW-DF2 in 2 if every adsorbate crowds every other), and wrongly in 3 of the 11 that didn't. It was off by 78 K (16%; +58 K) in 18 lowest reported temperatures of growth, against 47 K for guessing, and by 267 K (50%; +255 K) in 8 of decomposition, or 126 K (24%; +37 K) with graphite, against 86 K. Temperatures outside 50 to 650 °C count as those ends, and without graphite 9 of the 15 precursors didn't decompose below 650 °C. Most of the processes that grew the metal burn the ligands of Ru, Rh or Ir, and none confirms the model's growth from a chloride, or of a silicide or an aluminide.", "The model also missed our pass mark on published processes for Co, Cu, Ni, Pt, W and four nitrides, with no silicide or aluminide among them. They were listed beforehand, but the model was then changed after runs on closely related cycles, and a few weren't calculated. In rev-vdW-DF2 it grew the metal in 13 of 15 that did (7 if every adsorbate crowds every other, and 4 in RPBE), though two of those were only a Cu precursor's own decomposition. The count stayed at 13 until more of nitrogen's steps were added, which made it 14, but that came after these results had been seen, so the gain is no test. It grew the metal in just 2 of 12 more that had been set aside as poorer tests. It grew a conducting nitride in 2 of 10 that did, and only from 450 °C. Of 28 that gave an oxide, another nitride or nothing, it wrongly grew the conductor in 11 (4 with that crowding), and nothing in 14. With O₂ or O₃ as the only co-reactant, all 12 processes of Co, Cu, Ni and W really gave oxides, but it gave the metal in 7. It was off by a mean 122 K (23% of the absolute temperature; +89 K with its sign) in 11 lowest reported temperatures of growth, most of all on the nitrides, against 79 K for guessing their median. In 11 temperatures of decomposition, many only bounds and none on Cu or Ni, it was off by 264 K (51%; +264 K), or 135 K (26%; +84 K) with graphite, against 66 K. Those figures count as 650 °C the 2 that didn't grow below that, and the 7 that didn't decompose (1 with graphite).", "Against the tabulated enthalpies of 26 whole reactions of 12 precursors (halides, carbonyls and RuO₄), for each molecule of precursor, the mean absolute error was 1.57 eV (47% of the mean size) in rev-vdW-DF2, 1.59 (47%) in r²SCAN+rVV10, 1.94 (57%) in optB88-vdW and 1.76 (52%) in RPBE. Every one was too far uphill in every method, so the methods' spread doesn't show this error. VASP repeated three of them in all but RPBE, and was a further 0.05 to 0.36 eV uphill (2% to 13% of the error). In rev-vdW-DF2, 93 differences between them of over 0.3 eV (5.1 on average) were 15% off, and 95% had the right sign. So rev-vdW-DF2 missed our pass mark (0.5 eV and 15%). For 3 that burn two precursors' ligands, the mean absolute error was 5.53 eV (8.9% of the mean size) in rev-vdW-DF2, 4.46 (7.1%) in r²SCAN+rVV10, 5.67 (9.1%) in optB88-vdW and 4.88 (7.8%) in RPBE. So rev-vdW-DF2 missed our pass mark (the same).", "Against 15 barriers of small molecules on Ru, Rh, Ir and NiAl, derived from measurements (three are those of functionals that match molecular beams, one of them RPBE), the mean absolute error was 0.41 eV (46% of the mean size) in rev-vdW-DF2, 0.50 (55%) in r²SCAN+rVV10, 0.35 (39%) in optB88-vdW and 0.16 (18%) in RPBE. On average rev-vdW-DF2 put the 7 from the gas 0.56 eV (77%) too low, the 5 splittings on the surface 0.29 eV (31%) too low and the 3 recombinations 0.28 eV (22%) too high. In rev-vdW-DF2, 29 differences between them of over 0.2 eV (0.87 on average) were 58% off, and 86% had the right sign. So rev-vdW-DF2 missed our pass mark (0.2 eV and 25%, with differences under 50% off and 85% right in sign). RPBE met it. Trends between faces are barely tested. No measured case had a halogen, a precursor or a large ligand, or was on Mo or a silicide.", "Against 9 binding energies of H, O and small molecules on Ru, Rh and Ir, derived from measurements, the mean absolute error was 0.33 eV (29% of the mean size) in rev-vdW-DF2, 0.49 (43%) in r²SCAN+rVV10, 0.33 (29%) in optB88-vdW and 0.29 (25%) in RPBE. In rev-vdW-DF2, all of them were too strong. RPBE's error is mostly that of NH₃ and two alkanes, which it binds too weakly or not at all. In rev-vdW-DF2, 7 differences between them of over 0.2 eV (0.61 on average) were 25% off, and 100% had the right sign. So rev-vdW-DF2 missed our pass mark (0.2 eV and 25%, with differences under 50% off and 85% right in sign). Trends between faces are barely tested. No measured case had a halogen, a precursor or a large ligand, or was on Mo or a compound."], "this_network": {"fragments": 148, "steps": {"with a saddle": 271, "with no saddle on their lowest proposed path": 1, "with an estimated top": 1}, "layers": 17}, "how_steps_are_given": "Each functional's list is the reaction energy and the barrier (electronic, in eV), and log10 of the rate constant per second at 200, 300 and 400 °C. All are for the bare face, and count from reactants that lie apart, so crowding changes them. A rate is the constant times each reactant's coverage, and a landing's is for one site at its dose's pressure. The bonds and the prefactor are rev-vdW-DF2's, and the prefactor goes with the electronic barrier at 300 °C. The lists of fastest steps rank only scissions, chosen transfers and desorption, and not additions or most other reverse steps, which may be faster.", "cycle": {"simulation": "rev-vdW-DF2's at 150 °C", "outcome": "unlimited growth, with solid C favoured", "its last cycle's balance for each Cu atom, to two figures, without traces but with side reactions, which an endless supply of gas can make huge": "0.5 [Cu(iPr-amd)]2(g) + 0.76 N2O(g) → Cu(s) + 0.93 CH3CH(CH3)NC(CH3)NC(CH3)CH3(g) + 0.051 CH3CN(g) + 0.06 CO(g) + 0.76 N2(g) + 0.59 H2O(g)", "route": "One closed route along that cycle's net flows, for one unit of Cu. Others run beside it, so its net reaction needn't be the balance.", "net": {"reaction": "1/2 [Cu(iPr-amd)]2(g) + 1/2 N2O(g) → Cu(s) + CH3CH(CH3)NC(CH3)NC(CH3)CH3(g) + 1/2 N2(g) + 1/2 H2O(g)", "electronic energy, and free energy at 200, 300 and 400 °C with each gas at 1 bar, in eV": {"rev-vdW-DF2": [-0.84, -1.87, -2.07, -2.26], "r²SCAN+rVV10": [-0.93, -1.96, -2.15, -2.35], "optB88-vdW": [-0.82, -1.85, -2.05, -2.24], "RPBE": [-1.16, -2.19, -2.39, -2.58]}, "agreement": "The functionals agree on the sign at 300 °C, where they differ by up to 0.34 eV, or 16% of its mean size.", "by_other_methods": {"about": "Enthalpy at 298 K, partly from measurement. The gases and the solid's free atoms are in each method, in Gaussians, with rev-vdW-DF2's vibrations. The atoms condense by their elements' measured enthalpies of sublimation (CRC Handbook, 2000), and a compound forms from its elements in rev-vdW-DF2. It has no spin–orbit coupling, whose lowering of a heavy atom would put deposition further downhill. No rate or simulation uses it. Against the tabulated enthalpies of 12 reductions of gaseous halides and oxides by H₂, the mean absolute error was 0.46 eV (20% of the mean size) in ωB97M-V, 0.55 (23%) in ωB97M(2) and 0.35 (15%) in CCSD(T). So ωB97M-V missed our pass mark (0.5 eV and 15%). On the 26 reactions by which the slabs' methods were checked, the mean absolute error was 0.72 eV (21% of the mean size) in ωB97M-V, 0.85 (25%) in ωB97M(2) and 0.32 (9.4%) in CCSD(T). On the 3 that burn ligands, the mean absolute error was 1.68 eV (2.7% of the mean size) in ωB97M-V, 1.68 (2.7%) in ωB97M(2) and 0.32 (2.1%) in CCSD(T) (on the 1 that gave a value). No scored case had Rh or Ir.", "enthalpy_at_25_°C_eV": {"ωB97M-V": -1.22, "ωB97M(2)": -0.81}}}, "doses": [{"dose": "[Cu(iPr-amd)]2", "sum": "1/2 [Cu(iPr-amd)]2(g) + 1/2 O* → Cu(s) + CH3CH(CH3)NC(CH3)NC(CH3)CH3(g) + 1/2 H2O(g)", "steps": [{"step": "[Cu(iPr-amd)]2(g) → 2 Cu(iPr-amd)*", "times": "1/2", "rev-vdW-DF2": [-1.48, 0.0, 3.6, 3.6, 3.5], "r²SCAN+rVV10": [-2.2, 0.0, 3.6, 3.6, 3.5], "optB88-vdW": [-1.76, 0.0, 3.6, 3.6, 3.5], "RPBE": [1.19, 1.19, -14.8, -12.5, -10.8]}, {"step": "Cu(iPr-amd)* + O* → CuO(iPr-amd)*", "rev-vdW-DF2": [-0.48, 0.26, 9.7, 10.1, 10.4], "r²SCAN+rVV10": [-0.55, 0.24, 9.9, 10.3, 10.6], "optB88-vdW": [-0.49, 0.27, 9.6, 10.0, 10.4], "RPBE": [-0.29, 0.54, 6.7, 7.7, 8.4], "bonds_at_the_saddle": "Cu–O 2.56 Å", "log10_prefactor": 12.4}, {"step": "CuO(iPr-amd)* → CuO* + iPr-amd*", "rev-vdW-DF2": [0.77, 0.88, 3.6, 5.2, 6.3], "r²SCAN+rVV10": [0.83, 0.87, 3.7, 5.3, 6.4], "optB88-vdW": [0.8, 0.9, 3.4, 5.0, 6.1], "RPBE": [0.79, 1.12, 1.0, 3.0, 4.5], "bonds_at_the_saddle": "Cu–N 3.08 Å", "log10_prefactor": 12.9}, {"step": "CuO* → Cu(s) + O*, as at a kink, with no saddle by assumption", "reaction_energy_eV": {"rev-vdW-DF2": -0.92, "r²SCAN+rVV10": -1.04, "optB88-vdW": -0.88, "RPBE": -0.84}}, {"step": "iPr-amd* + O* → CH3CH(CH3)NC(CH3)NC(CH3)CH3* + OH*", "rev-vdW-DF2": [0.08, 0.88, 4.9, 6.3, 7.3], "r²SCAN+rVV10": [-0.01, 1.01, 3.6, 5.2, 6.4], "optB88-vdW": [0.16, 0.92, 4.5, 6.0, 7.0], "RPBE": [0.41, 0.94, 4.4, 5.8, 6.9], "bonds_at_the_saddle": "C–H 1.42 Å, H–O 1.13 Å", "log10_prefactor": 14.1}, {"step": "CH3CH(CH3)NC(CH3)NC(CH3)CH3* → CH3CH(CH3)NC(CH3)NC(CH3)CH3(g)", "rev-vdW-DF2": [1.03, 1.03, 9.4, 11.2, 12.4], "r²SCAN+rVV10": [1.54, 1.54, 3.9, 6.7, 8.6], "optB88-vdW": [1.11, 1.11, 8.5, 10.5, 11.8], "RPBE": [-1.11, 0.0, 13.0, 13.1, 13.1], "log10_prefactor": 20.2}, {"step": "2 OH* → H2O* + O*", "times": "1/2", "rev-vdW-DF2": [0.55, 0.55, 8.4, 9.3, 9.9], "r²SCAN+rVV10": [0.78, 0.78, 5.9, 7.5, 8.5], "optB88-vdW": [0.56, 0.56, 8.3, 9.3, 9.8], "RPBE": [0.26, 0.34, 10.2, 10.7, 11.0], "bonds_at_the_saddle": "O–H 1.38 Å, H–O 1.11 Å", "log10_prefactor": 14.2}, {"step": "H2O* → H2O(g)", "times": "1/2", "rev-vdW-DF2": [0.31, 0.31, 11.7, 12.1, 12.3], "r²SCAN+rVV10": [0.44, 0.44, 10.2, 10.8, 11.3], "optB88-vdW": [0.32, 0.32, 11.5, 11.9, 12.2], "RPBE": [-0.04, 0.0, 13.0, 13.1, 13.1], "log10_prefactor": 14.8}]}, {"dose": "N2O", "sum": "1/2 N2O(g) → 1/2 N2(g) + 1/2 O*", "steps": [{"step": "N2O(g) → N2O*", "times": "1/2", "rev-vdW-DF2": [-0.15, 0.0, 5.1, 5.0, 5.0], "r²SCAN+rVV10": [-0.22, 0.0, 5.1, 5.0, 5.0], "optB88-vdW": [-0.2, 0.0, 5.1, 5.0, 5.0], "RPBE": [0.1, 0.1, 2.6, 3.0, 3.3]}, {"step": "N2O* → N2* + O*", "times": "1/2", "rev-vdW-DF2": [-1.95, 0.28, 8.3, 8.7, 9.0], "r²SCAN+rVV10": [-2.28, 0.14, 9.8, 10.0, 10.1], "optB88-vdW": [-2.05, 0.26, 8.5, 8.9, 9.2], "RPBE": [-1.7, 0.76, 3.2, 4.5, 5.4], "bonds_at_the_saddle": "N–O 1.31 Å", "log10_prefactor": 11.2}, {"step": "N2* → N2(g)", "times": "1/2", "rev-vdW-DF2": [0.07, 0.07, 12.5, 12.5, 12.5], "r²SCAN+rVV10": [0.1, 0.1, 12.2, 12.2, 12.2], "optB88-vdW": [0.1, 0.1, 12.2, 12.2, 12.2], "RPBE": [-0.06, 0.0, 13.0, 13.1, 13.1], "log10_prefactor": 13.1}]}]}, "competing_reactions": {"fastest_steps_of_each_reactant_and_ligand": {"Cu(iPr-amd)*": [{"step": "Cu(iPr-amd)* → Cu* + iPr-amd*", "rev-vdW-DF2": [0.18, 0.39, 8.2, 8.9, 9.4], "r²SCAN+rVV10": [0.2, 0.37, 8.4, 9.0, 9.5], "optB88-vdW": [0.2, 0.4, 8.0, 8.8, 9.3], "RPBE": [0.36, 0.73, 4.5, 5.8, 6.8], "bonds_at_the_saddle": "Cu–N 3.59 Å", "log10_prefactor": 12.3}, {"step": "Cu(iPr-amd)* + O* → Cu(CH3CH(CH3)NC(CH3)NC(CH3)CH3)* + OH*", "rev-vdW-DF2": [-0.63, 0.7, 7.6, 8.7, 9.5], "r²SCAN+rVV10": [-0.54, 0.88, 5.7, 7.1, 8.1], "optB88-vdW": [-0.59, 0.74, 7.2, 8.3, 9.1], "RPBE": [-1.11, 0.41, 10.7, 11.2, 11.6], "bonds_at_the_saddle": "C–H 1.28 Å, H–O 1.32 Å", "log10_prefactor": 14.8}, {"step": "Cu(iPr-amd)* → Cu(CH3CH(CH3)NC(CH3)NC(CH3)CH3)* + H*", "rev-vdW-DF2": [-0.06, 0.79, 6.9, 8.1, 8.9], "r²SCAN+rVV10": [-0.04, 0.82, 6.5, 7.8, 8.6], "optB88-vdW": [-0.01, 0.83, 6.4, 7.6, 8.5], "RPBE": [-0.53, 0.73, 7.5, 8.6, 9.3], "bonds_at_the_saddle": "C–H 1.62 Å", "log10_prefactor": 15.0}, {"step": "Cu(iPr-amd)* → Cu(iPr-amd)(g)", "rev-vdW-DF2": [2.94, 2.94, -11.4, -6.1, -2.4], "r²SCAN+rVV10": [3.56, 3.56, -18.1, -11.6, -7.1], "optB88-vdW": [3.12, 3.12, -13.3, -7.7, -3.8], "RPBE": [1.17, 1.17, 7.4, 9.4, 10.8], "log10_prefactor": 19.7}], "N2O*": [{"step": "N2O* → N2O(g)", "rev-vdW-DF2": [0.15, 0.15, 12.8, 12.9, 13.0], "r²SCAN+rVV10": [0.22, 0.22, 12.1, 12.3, 12.5], "optB88-vdW": [0.2, 0.2, 12.3, 12.5, 12.6], "RPBE": [-0.1, 0.0, 13.0, 13.1, 13.1], "log10_prefactor": 14.3}, {"step": "N2O* → N2* + O*", "values": "as above"}, {"step": "N2O* → NO* + N*", "rev-vdW-DF2": [0.86, 1.39, -3.2, -0.8, 0.9], "r²SCAN+rVV10": [0.58, 1.24, -1.7, 0.4, 2.0], "optB88-vdW": [0.89, 1.41, -3.4, -1.0, 0.8], "RPBE": [1.51, 1.96, -9.3, -5.8, -3.4], "bonds_at_the_saddle": "N–N 2.27 Å", "log10_prefactor": 11.4}], "iPr-amd*": [{"step": "iPr-amd* + O* → CH3CH(CH3)NC(CH3)NC(CH3)CH3* + OH*", "values": "as above"}, {"step": "iPr-amd* → CH3CH(CH3)NC(CH3)NC(CH3)CH3* + H*", "rev-vdW-DF2": [0.65, 1.07, 3.3, 5.0, 6.3], "r²SCAN+rVV10": [0.49, 1.08, 3.2, 5.0, 6.2], "optB88-vdW": [0.74, 1.12, 2.8, 4.6, 5.9], "RPBE": [0.98, 1.2, 2.0, 3.9, 5.3], "bonds_at_the_saddle": "C–H 1.86 Å", "log10_prefactor": 14.5}]}, "the_precursor_alone": {"about": "One dose and purge of the precursor on the clean face at 400 °C, in rev-vdW-DF2's simulation.", "gases_given_off_less_taken_up_per_nm2": {"CH3CH(CH3)NC(CH3)NC(CH3)CH3(g)": 18000, "[Cu(iPr-amd)]2(g)": -10000, "H2(g)": 7600, "HiPr-amd(g)": 2800, "CH3CN(g)": 0.072, "CH3CCH(g)": 0.026, "CH4(g)": 0.018}, "left_on_each_nm2": {}, "one_of_its_routes": "[Cu(iPr-amd)]2(g) → 2 Cu(s) + 2 CH3CH(CH3)NC(CH3)NC(CH3)CH3(g) + H2(g)", "steps": [{"step": "[Cu(iPr-amd)]2(g) → 2 Cu(iPr-amd)*", "values": "as above"}, {"step": "Cu(iPr-amd)* → Cu* + iPr-amd*", "times": "2", "values": "as above"}, {"step": "iPr-amd* → CH3CH(CH3)NC(CH3)NC(CH3)CH3* + H*", "times": "2", "values": "as above"}, {"step": "CH3CH(CH3)NC(CH3)NC(CH3)CH3* → CH3CH(CH3)NC(CH3)NC(CH3)CH3(g)", "times": "2", "values": "as above"}, {"step": "2 H* → H2*", "rev-vdW-DF2": [0.37, 0.91, 4.5, 6.2, 7.4], "r²SCAN+rVV10": [0.67, 1.01, 3.6, 5.4, 6.7], "optB88-vdW": [0.27, 0.94, 4.3, 6.0, 7.2], "RPBE": [0.19, 0.94, 4.3, 6.0, 7.2], "bonds_at_the_saddle": "H–H 1.00 Å", "log10_prefactor": 14.2}, {"step": "H2* → H2(g)", "rev-vdW-DF2": [0.04, 0.04, 11.2, 11.1, 11.0], "r²SCAN+rVV10": [0.05, 0.05, 11.1, 11.1, 11.0], "optB88-vdW": [0.05, 0.05, 11.1, 11.0, 11.0], "RPBE": [-0.02, 0.0, 11.9, 11.6, 11.5], "log10_prefactor": 11.4}, {"step": "Cu* → Cu(s)", "times": "2", "reaction_energy_eV": {"rev-vdW-DF2": -0.81, "r²SCAN+rVV10": -0.97, "optB88-vdW": -0.76, "RPBE": -0.7}}]}, "by_thermodynamics": {"about": "Each reactant's most favourable overall reaction by itself or with the film, whatever its rate, among the calculated solids and this network's gases, by rev-vdW-DF2's free energy at 300 °C.", "[Cu(iPr-amd)]2": {"reaction": "[Cu(iPr-amd)]2(g) → 2 Cu(s) + 15/2 C(s) + 2 N2(g) + 17/2 CH4(g)", "electronic energy, and free energy at 200, 300 and 400 °C with each gas at 1 bar, in eV": {"rev-vdW-DF2": [-4.0, -11.11, -12.42, -13.7], "r²SCAN+rVV10": [-4.18, -11.29, -12.59, -13.87], "optB88-vdW": [-4.13, -11.24, -12.54, -13.82], "RPBE": [-5.37, -12.48, -13.78, -15.06]}, "agreement": "The functionals agree on the sign at 300 °C, where they differ by up to 1.36 eV, or 11% of its mean size."}, "N2O": {"reaction": "2 Cu(s) + N2O(g) → Cu2O(s) + N2(g)", "electronic energy, and free energy at 200, 300 and 400 °C with each gas at 1 bar, in eV": {"rev-vdW-DF2": [-1.69, -1.74, -1.75, -1.75], "r²SCAN+rVV10": [-1.89, -1.95, -1.95, -1.96], "optB88-vdW": [-1.97, -2.03, -2.03, -2.04], "RPBE": [-1.39, -1.45, -1.45, -1.46]}, "agreement": "The functionals agree on the sign at 300 °C, where they differ by up to 0.58 eV, or 32% of its mean size."}}, "decomposition_in_the_gas": {"method": "Single points in Gaussian bases in our DFT code, on PBE0-D3(BJ) structures, for the single steps that a search with the learned potential OrbMol-v2 found likeliest. Saddles have transition-state theory's rates, and bonds that break without one a ceiling, from rejoining at every collision. The rates are for 10 Pa of the vapour in 100 Pa of N2, and are forward ones alone, so less is lost where the products rejoin. Surfaces, chains and routes of several steps aren't counted, and can be far faster. Against 5 measured rates of silanes' and aluminium alkyls' eliminations at high pressure, the rates were off by a mean factor of 18.1 in ωB97M-V, 19.8 in PBE0-D3(BJ) and 86.0 in r²SCAN-D4. As free-energy barriers, in ωB97M-V, 8 differences between them of over 0.2 eV (0.68 on average) were 29% off, and 100% had the right sign. So ωB97M-V missed our pass mark (tenfold, with differences under 50% off and 85% right in sign). No transition metal's rate was checked, nor the slowing at low pressure. These rates aren't in the simulation.", "[Cu(iPr-amd)]2": {"fastest_at_400_°C": "Cu(iPr-amd) → CuH + CH3CH(CH3)NC(CH3)NC(CH3)CH3", "doubts": ["These are the rates of the route through single Cu(iPr-amd) alone, and neither the vapour's rate nor a ceiling on it: at 300 °C it's mostly oligomers, which may decompose far faster by themselves."], "log10 of the calculated channels' forward rate per second at 200, 300 and 400 °C": {"ωB97M-V": [-9.6, -4.2, -0.9], "PBE0-D3(BJ)": [-11.1, -5.0, -1.5], "r²SCAN-D4": [-12.3, -6.6, -3.1], "ωB97M(2)": [-13.4, -6.9, -2.8]}, "notes_on_the_results": {"doubts": ["The splitting of Cu2(iPr-amd)2 isn't counted as decomposition. In ωB97M-V, under 0.1% of the formula units in 10 Pa are single Cu(iPr-amd) at 100 °C, and under 0.1% at 400 °C. The total lacks their reactions with each other, and the oligomers' own channels."]}}, "N2O": {"fastest_at_400_°C": "N2O → N2 + O", "doubts": ["Some of these results are doubtful; see the notes after them."], "log10 of a ceiling on the calculated channels' forward rate per second at 200, 300 and 400 °C": {"ωB97M-V": [-8.2, -5.2, -3.2], "PBE0-D3(BJ)": [-12.3, -8.5, -5.9], "r²SCAN-D4": [-14.2, -10.2, -7.3], "ωB97M(2)": [-8.5, -5.5, -3.4], "CCSD(T)": [-7.4, -4.6, -2.6]}, "notes_on_the_results": {"doubts": ["The fastest channel, N2O → N2 + O, needs a change of spin, so its real rate may be lower by many powers of ten."]}}}}, "simulated_growth": {"about": "Simulated every 25 °C. Growth is the metal's atoms a nm² in the last cycle, and counts from 0.15. It's unlimited, as in chemical vapour deposition, if it's over 30 or if a dose of the precursor by itself still deposits over a quarter as much after 200 to 1,900 s of it, on the shared steps, which lack any traps or routes that this cycle's add. That deposit may then still be changing, by tenfold or more. What one reactant deposits otherwise is named at about that share, and etching is a net loss of the metal. Such rates assume an endless supply of gas. Self-limited growth needn't be saturated, since the cycle may clear the residues that stop a reactant by itself. A window is where growth is self-limited, the metal's share of the deposit is within 9 at.% of the film's, the precursor doesn't go on depositing with its residues, and no foreign solid is named. One is named only if it's favoured at the end of every dose (in unlimited growth, of the precursor's), among the elements and the incomplete set of compounds, nearly all binary, that were calculated. The face also has to hold over one atom a nm² of each of its foreign elements, even if only in whole ligands, so a solid may be favoured within a window too. Of several, the one that gains most for each of its atoms is named, though another may be more stable. All four functionals put every checked deposition from a halide, a carbonyl or RuO4 too far uphill, by about half of its enthalpy's mean size, so a lack of growth, or etching, may be false even where they agree.", "doubt": "As the precursor lands, a ligand already lets go of much of its hold on the metal, so its binding includes that, and its first barriers aren't those of the whole molecule. Whether a search finds such a form is partly chance, and can make similar precursors' binding differ by over 2 eV. The precursor's carbon has no sink in the model's main runs, so any that stays shuts the face, and limits the growth by assumption. A lack of deposition by the precursor alone, or a window's upper end, is therefore no sign that it's stable. In the other limit, if its carbon can also become graphite with no barrier, which may be too easy, the precursor alone first goes on depositing at 50 °C in rev-vdW-DF2. Only bare C atoms and chains become graphite, so any other fragments can jam the face, and delay that by over 100 K. Near or below the simulated amounts of N* and O*, DFT's layers rebuild the face or react, so their saturation is unsure, and a real face may go on reacting.", "rev-vdW-DF2": {"outcomes": {"50 to 125 °C": "no growth of Cu, with solid C favoured", "150 to 175 °C": "unlimited growth, with solid C favoured", "200 to 275 °C": "unlimited growth", "300 to 650 °C": "unlimited growth, with solid C favoured"}, "°C": [100, 150, 200, 250, 300, 350, 400], "Cu in a cycle": [0.064, 0.67, 180, 1100, 3600, 8800, 16000], "Cu from the precursor alone, with no sink for its carbon": [5.0, 32, 250, 1200, 4300, 12000, 21000], "Cu from the precursor alone, if its residues can form solids, and its carbon graphite, with no barrier": [5.0, 32, 250, 1200, 4300, 12000, 21000], "still_changing_in_the_last_cycle": "50 and 125 to 200 °C", "earlier_cycles_that_did_grow_where_the_last_doesn't,_if_ten_or_more": {"75 °C": 21, "100 °C": 12, "125 °C": 68}, "C left in broken ligands by its first dose": [4.0, 13, 1.1, 0.5, 0.12, 0.018, 0.015], "at_125_°C_where_the_cycles_give_no_growth": {"left_on_each_nm2": {"CH3C(N)N*": 4.0, "O*": 3.1, "N*": 1.9, "NCO*": 0.77}, "most_limiting_step": "CH3CH(CH3)NC(CH3)NC(CH3)CH3* → CH3CH(CH3)NC(CH3)NC(CH3)CH3(g), in the dose and purge of [Cu(iPr-amd)]2. Its barrier on the bare face is 1.03 eV. Made ten times faster both ways, it raises the growth a few cycles later from 0.11 to 0.59, the most of 2 tried that pile up no residue. Over the last 20 of 200 more cycles the mean growth is 0.51 with that haste, and 0.13 without."}}, "r²SCAN+rVV10": {"outcomes": {"50 to 200 °C": "no growth of Cu, with solid C favoured", "225 °C": "unlimited growth, with solid Cu3N (which is unstable to its elements at 300 °C, and so stands for an impure film) favoured", "250 to 275 °C": "unlimited growth", "300 to 650 °C": "unlimited growth, with solid C favoured"}, "°C": [100, 150, 200, 250, 300, 350, 400], "Cu in a cycle": [0, 0, 0.099, 27000, 94000, 210000, 200000], "Cu from the precursor alone, with no sink for its carbon": [5.7, 550, 5900, 31000, 110000, 210000, 200000], "Cu from the precursor alone, if its residues can form solids, and its carbon graphite, with no barrier": [5.7, 550, 5900, 31000, 110000, 210000, 200000], "still_changing_in_the_last_cycle": "200 °C", "earlier_cycles_that_did_grow_where_the_last_doesn't,_if_ten_or_more": {"75 °C": 13, "100 °C": 12, "125 °C": 13, "150 °C": 13, "175 °C": 13, "200 °C": 53}, "C left in broken ligands by its first dose": [11, 10, 10, 10, 4.0, 2.3, 2.2], "at_200_°C_where_the_cycles_give_no_growth": {"left_on_each_nm2": {"N*": 5.9, "CH3C(N)N*": 3.7, "NCO*": 1.4, "O*": 0.2}, "most_limiting_step": "None was confirmed. Making NC(O)O* → CO2* + N* ten times faster both ways raises the growth a few cycles later from 0.096 to 2.4e+02, the most of 63 tried that pile up no residue, but that gain fades. Over the last 20 of 200 more cycles the mean growth is 0.095 with that haste, and 0.086 without. No other step was followed so long."}}, "optB88-vdW": {"outcomes": {"50 °C": "no growth of Cu, with solid Cu2O favoured", "75 to 100 °C": "no growth of Cu, with solid C favoured", "125 to 175 °C": "unlimited growth, with solid C favoured", "200 °C": "unlimited growth, with solid Cu3N (which is unstable to its elements at 300 °C, and so stands for an impure film) favoured", "225 to 325 °C": "unlimited growth", "350 to 650 °C": "unlimited growth, with solid C favoured"}, "°C": [100, 150, 200, 250, 300, 350, 400], "Cu in a cycle": [0.012, 9.1, 400, 1700, 6400, 15000, 35000], "Cu from the precursor alone, with no sink for its carbon": [11, 61, 430, 2200, 8400, 24000, 55000], "Cu from the precursor alone, if its residues can form solids, and its carbon graphite, with no barrier": [11, 61, 430, 2200, 8400, 24000, 55000], "still_changing_in_the_last_cycle": "150 to 175 °C", "earlier_cycles_that_did_grow_where_the_last_doesn't,_if_ten_or_more": {"75 °C": 11}, "C left in broken ligands by its first dose": [2.7, 9.6, 1.2, 0.52, 0.43, 0.065, 0.022], "at_100_°C_where_the_cycles_give_no_growth": {"left_on_each_nm2": {"O*": 6.0, "CH3C(N)N*": 2.3, "CH3C(O)O*": 2.1, "NCO*": 1.1}, "most_limiting_step": "The face is still slowly filling with N, of which the doses remove less than they bring."}}, "RPBE": {"outcomes": {"50 to 275 °C": "no growth of Cu", "300 to 625 °C": "no growth of Cu, with solid C favoured", "650 °C": "unlimited growth, with solid C favoured"}, "°C": [100, 150, 200, 250, 300, 350, 400], "Cu in a cycle": [0, 0, 0, 0, 0, 0, 0], "Cu from the precursor alone, with no sink for its carbon": [0, 0, 0, 0, 0, 0, 0], "Cu from the precursor alone, if its residues can form solids, and its carbon graphite, with no barrier": [0, 0, 0, 0, 0, 0, 0], "C left in broken ligands by its first dose": [0, 0, 0, 0, 0.013, 0.092, 0.44], "at_400_°C_where_the_cycles_give_no_growth": {"left_on_each_nm2": {"Cu(CH3CH(CH3)NC(CH3)NC(CH3)CH3)*": 0.86, "O*": 0.21}, "most_limiting_step": "The face is still slowly filling with C and N, of which the doses remove less than they bring."}}, "rev-vdW-DF2, if every adsorbate crowds every other": {"50 °C": "no growth of Cu", "75 to 150 °C": "no growth of Cu, with solid C favoured", "175 °C": "no growth of Cu, with solid Cu3N (which is unstable to its elements at 300 °C, and so stands for an impure film) favoured", "200 to 350 °C": "no growth of Cu, with solid CuO favoured", "375 to 475 °C": "no growth of Cu, with solid Cu2O favoured", "500 to 650 °C": "unlimited growth, with solid C favoured"}}, "one_simulated_cycle": {"about": "Cycle 100 of rev-vdW-DF2's simulation at 150 °C, on each nm². Only the largest amounts are given.", "doses": [{"dose": "[Cu(iPr-amd)]2", "gases_given_off_less_taken_up": {"CH3CH(CH3)NC(CH3)NC(CH3)CH3(g)": 0.62, "H2O(g)": 0.35, "[Cu(iPr-amd)]2(g)": -0.33, "CH3CN(g)": 0.031, "CO(g)": 0.031, "CH3C(CH3)O(g)": 0.03, "HiPr-amd(g)": 0.017}, "left_after_its_purge": {"N*": 5.5, "CH3C(N)N*": 3.9, "NCO*": 0.87, "O*": 0.15, "CCO*": 0.14, "C2*": 0.14}}, {"dose": "N2O", "gases_given_off_less_taken_up": {"N2(g)": 0.51, "N2O(g)": -0.51, "H2O(g)": 0.046, "CO2(g)": 0.025, "CO(g)": 0.0096}, "left_after_its_purge": {"N*": 5.5, "CH3C(N)N*": 3.9, "NCO*": 0.87, "O*": 0.58, "CCO*": 0.17, "C2*": 0.14}}], "atoms_still_piling_up_in_each_cycle": {"N": 0.021, "H": 0.0053}}, "simulated_window_up_to_400_°C": {"rev-vdW-DF2": "none", "r²SCAN+rVV10": "none", "optB88-vdW": "none", "RPBE": "none", "agreement": "No functional has one.", "rev-vdW-DF2, if every adsorbate crowds every other": "none"}}